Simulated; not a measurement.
{"film": "amorphous Ga₂O₃", "defect": "one added H", "method": "Plane-wave PAW DFT in VASP 6.6.1, with the potentials In_d, Ga_d_GW, Zn, O and H, at 450 eV, in a periodic amorphous cell of about 72 metal atoms, made self-consistent at the one k-point (¼, ¼, ¼). Each run begins with a rough one in PBEsol, which in a charged cell gives a BRMIX warning, as it starts from neutral atoms. Every run is a single point at a structure that r²SCAN relaxed in our DFT code, in a cell that a learned potential had quenched. A defect's structure is a minimum from a search about one site. It needn't be the lowest there, nor its charge the stable one. The cell has one defect for about 100 O, and a uniform background cancels any charge. Its O are matched to the perfect film's by the least movement, which also names any vacant site, and a distance from the defect is from the nearest of that site and its H. r²SCAN and LAK are meta-GGAs, and HSE06 is a screened hybrid. A shift is a core electron's binding energy, as XPS sees it, less its element's mean in the perfect cell. An initial-state shift has no hole, and is that of the depth of r²SCAN's 1s level, for the metals too. A shift with the hole comes from the cost in total energy of taking an electron from one atom's O 1s, In 3d, Ga 2p or Zn 2p shell and out of the cell, while the valence electrons relax, without spin, and the atoms and the other core electrons are held. That cost less the 1s level's depth is set against its mean over eight O, or two atoms of that metal, drawn at random from the perfect cell, and the difference is added to the initial-state shift. A defect's cell is aligned with the perfect one on the levels of the half of the atoms that lie furthest from the defect. The atoms described are any hydroxyl's O, the nearest metal to any H on metal and, where electrons are trapped, the nearby metal or pair of metals whose spheres gain most s electrons in r²SCAN. Beside an H, those must also match the metals that hold the electrons in our DFT code. If that leaves no O or no metal, the most changed one is added, which is that within 4 Å whose 1s level the defect moves most, up or down. In, Ga and Zn count as bonded to O within 2.65, 2.35 and 2.5 Å, and to H within 2.45, 2.2 and 2.25, and H to O within 1.3.", "film's_making": "The film is modelled by 8 cubic, periodic and stoichiometric cells of 180 atoms, with no surface and no hydrogen of their own. A learned potential cooled each from a melt, at 10 K/ps from 1,900 to 700 K, at no pressure. r²SCAN relaxed the cells to zero pressure, though a cube keeps a shear stress of about 1 GPa, and aged them: it put a vacancy (neutral, and +2) or a proton at each O, or a hydride beside each metal atom, relaxed, undid that and relaxed again, and kept any form that was over 0.04 eV lower with no O–O or metal–metal bond. A wider search can still find lower ones. A sputtered or ALD film isn't made so, and its structure may differ.", "known_errors": "An initial-state shift can have the wrong sign beside a defect: in our first 450 or so defects, r²SCAN's hole added 0.4 to 1.0 eV at a hydroxyl, and took 0.3 to 1.0 eV from a metal with trapped electrons, 0.2 ± 0.1 from a hydride's metal and 0.1 ± 0.2 from an O beside a vacancy. Beside a charged defect that was alone, with no free carriers, the shifts would be roughly 0.2 eV higher for each positive charge and lower for each negative one, which can be 100% of them, and that isn't added. The few drawn atoms leave the zero of the shifts with a hole unsure by about 0.04 eV, or 8% of a shift of 0.5 eV. In five defects' cells, a cutoff of 600 eV or four k-points moved r²SCAN's shifts by at most 0.01 eV, or 2% of their mean size. Between gases, such shifts were within about 5% of those of PySCF with all electrons, though each metal had only two or three gases. No larger cell was tried, and no second code has repeated a film.", "lab_check": "Against hydroxyls' measured O 1s shifts in eight crystalline hydroxides and oxyhydroxides, r²SCAN's were 14% (0.16 eV) off on average, mostly too small, which passes our bar of 25%. LAK's and HSE06's were 12% off. In amorphous InGaZnO₄, ZnGa₂O₄ and ZnAl₂O₄, seven separations of O 1s from a metal's line, less the same in that metal's own oxide, were 92% (0.23 eV) off in r²SCAN, which misses that bar, though the sources themselves scatter by 0.1 to 0.3 eV. The shifts of metal–metal bonds in GaSe and InSe had the right sign and were 33% too small, but are too few for a test. No shift at a vacancy or a hydride was checked.", "series": "XPS shifts: added H atoms in amorphous Ga₂O₃", "cell": {"name": "cell 4, site 179", "atoms_with_no_defect": "Ga72 O108", "side_Å": 12.82, "film's_density_g/cm³": 5.26}, "charge": "−1", "hydrogen_is": "H on metal", "atoms_within_4_Å_of_the_defect_or_described_below,_by_their_numbers_in_this_cell,_xyz_in_Å": "H 180: 0.00 0.00 0.00; Ga 47: -0.46 0.37 -1.45; Ga 8: -0.85 0.74 1.85; O 75: -0.01 -0.90 2.23; Ga 10: 2.30 -0.65 -0.58; O 140: 1.37 0.00 -2.09; O 179: -2.21 1.02 0.68; Ga 34: 0.17 -2.35 1.09; O 150: 1.29 -2.27 -0.37; O 174: 0.19 2.22 1.57; O 103: -1.26 -1.12 -2.24; O 167: -0.78 2.22 -1.54; O 164: 2.83 0.59 0.61; O 72: -1.40 -2.84 0.24; Ga 22: -0.16 3.17 -0.10; Ga 62: 2.08 2.18 1.38; O 165: 1.69 2.94 -0.33; Ga 5: -1.36 -3.07 -1.65; O 127: -2.97 -1.20 2.19; Ga 66: -3.77 0.35 1.23", "about_this_form": ["This form came from a search for H on metal, which usually isn't the lowest at this charge: in r²SCAN a hydroxyl beside a metal–metal bond is often lower.", "The film doesn't go back once this defect is undone, so its changes include a lasting rearrangement."], "atoms": [{"line": "O 1s of atom 179", "is": "the most changed O within 4 Å", "neighbours_(and_how_many_O_each_metal_has)": "Ga at 1.78 Å (4 O), Ga at 1.82 Å (4 O)", "from_the_defect_Å": 2.53, "in_the_perfect_film": "Ga at 1.84 Å (4 O), Ga at 1.91 Å (4 O), Ga at 1.92 Å (5 O)", "moved_from_there_Å": 0.38, "initial-state_shift_in_r²SCAN_eV": -0.95, "of_which_the_change_from_the_perfect_film_eV": -1.2, "shift_with_the_hole_eV": {"r²SCAN": -0.96, "LAK": -0.95, "HSE06": -0.99}}, {"line": "Ga 2p of atom 47", "is": "the nearest metal to an H on metal", "neighbours": "O at 1.87, 1.88 and 1.97 Å; H at 1.57 Å; nearest metal Ga at 3.07 Å", "from_the_defect_Å": 1.57, "in_the_perfect_film": "O at 1.87, 1.87, 1.89 and 1.91 Å; nearest metal Ga at 2.90 Å", "moved_from_there_Å": 0.69, "initial-state_shift_in_r²SCAN_eV": 0.26, "of_which_the_change_from_the_perfect_film_eV": 0.01, "shift_with_the_hole_eV": {"r²SCAN": 0.12, "LAK": 0.11, "HSE06": 0.11}}], "other_atoms_within_4_Å": {"columns": "the atom (and its neighbours), its distance from the defect in Å, its initial-state shift in r²SCAN, and the change in that from the perfect film, in eV", "rows": ["Ga 8 (4 O and 1 H, was 5 O) 2.17 -0.29 -0.49", "O 75 (Ga3, was Ga4) 2.40 -0.02 -0.10", "Ga 10 (4 O) 2.46 -0.06 -0.13", "O 140 (Ga3) 2.50 0.23 0.18", "Ga 34 (4 O) 2.60 0.01 -0.17", "O 150 (Ga3) 2.63 0.07 -0.06", "O 174 (Ga3) 2.73 -0.15 -0.06", "O 103 (Ga3) 2.81 0.13 0.11", "O 167 (Ga3) 2.81 -0.06 -0.08", "O 164 (Ga3) 2.96 -0.56 -0.43", "O 72 (Ga3) 3.18 0.13 -0.06", "Ga 22 (4 O) 3.18 -0.40 -0.30", "Ga 62 (5 O, was 4 O) 3.31 -0.53 -0.82", "O 165 (Ga3) 3.41 -0.33 -0.77", "Ga 5 (5 O) 3.74 0.02 -0.13", "O 127 (Ga3) 3.88 0.05 -0.03", "Ga 66 (4 O) 3.98 -0.08 -0.47"]}, "initial-state_shifts_in_r²SCAN_of_the_cell's_108_O": {"mean_change_from_the_perfect_film_of_the_11_within_4_Å_eV": -0.23, "greatest_eV": {"here": 0.95, "at_the_same_sites_in_the_perfect_film": 0.87}, "number_over_+0.8_eV": {"here": 1, "at_the_same_sites_in_the_perfect_film": 2}}, "rough_addition_to_the_shifts_beside_the_defect_if_it_were_alone,_with_no_background_or_free_carriers,_as_a_point_charge_in_the_film's_calculated_static_permittivity_eV": -0.23, "mean_seconds_for_one_hole_on_16_vCPUs,_with_the_last_two_starting_from_r²SCAN's_orbitals": {"the start in PBEsol": 253, "r²SCAN": 266, "LAK": 288, "HSE06": 2480}, "run_times": ["r²SCAN ground state, with core levels and field gradients, in VASP, 2 runs (180 to 181 atoms): 483 to 554 s each on 16 vCPUs (Intel Xeon).", "single points with a core hole in r²SCAN, then LAK, then HSE06, in VASP, 2 runs (181 atoms): 2,943 to 3,633 s each on 16 vCPUs (Intel Xeon).", "LAK ground state, with core levels and field gradients, in VASP (181 atoms): 450 s on 16 vCPUs (AMD EPYC).", "HSE06 ground state, with core levels and field gradients, in VASP (181 atoms): 2,223 s on 16 vCPUs (AMD EPYC)."]}